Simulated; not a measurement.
{"formula": "MgSc2HfO6", "space_group": "R3", "property": "dielectric response", "method": {"name": "r²SCAN perturbation theory, at 0 K", "program": "dft", "known_error": "In our tests against measurements, in r²SCAN, electronic permittivities under 5, in transition metals' compounds, were typically 10% off (4 crystals), and static ones under 20 were 4% off (85, mostly measured at room temperature)."}, "notes": ["The indices and the reflectance, at normal incidence, hold well below the gap and above the vibrations, and the polarisability is by Clausius and Mossotti's relation. A single permittivity is a mean over directions, and the single index and the reflectance follow from the mean electronic permittivity. The principal indices are listed lowest first, and the birefringence is their spread.", "Tensors have x along a and y in the plane of a and b, and a Born tensor is that of the atom at its site's listed position, with a row for each direction of the field. An element's sites are numbered in the structure's order.", "The listed frequencies are harmonic, at Γ and transverse, with each degenerate set given once. Stability away from Γ wasn't calculated.", "The static permittivity is for a cell that keeps its shape, so it leaves out any part from a piezoelectric strain.", "The values leave out spin–orbit coupling.", "The remaining notes are on the crystal's structure and ground state.", "The gap in r²SCAN is typically 20 to 30% too narrow, by our tests."], "values": {"static_permittivity": 16.6, "electronic_permittivity": 4.07, "ionic_permittivity": 12.5, "refractive_index": 2.02, "principal_refractive_indices": [1.974, 2.037, 2.037], "birefringence": 0.062, "reflectance_below_the_gap": 0.114, "electronic_polarisability_Å3_per_formula_unit": 14.0, "static_permittivity_tensor": [[16.5, 0, 0], [0, 16.5, 0], [0, 0, 16.6]], "electronic_permittivity_tensor": [[4.15, 0, 0], [0, 4.15, 0], [0, 0, 3.9]], "born_charges_e": [{"site": "Mg", "mean": 2.24, "tensor": [[2.25, 0.09, 0], [-0.09, 2.25, 0], [0, 0, 2.24]]}, {"site": "Sc1", "mean": 3.78, "tensor": [[4.13, -0.33, 0], [0.33, 4.13, 0], [0, 0, 3.09]]}, {"site": "Sc2", "mean": 3.97, "tensor": [[3.84, -0.01, 0], [0.01, 3.84, 0], [0, 0, 4.22]]}, {"site": "Hf", "mean": 4.78, "tensor": [[5.0, 0.34, 0], [-0.34, 5.0, 0], [0, 0, 4.34]]}, {"site": "O1", "mean": -2.49, "tensor": [[-2.52, -0.27, -0.79], [-0.24, -2.74, -0.23], [-0.91, -0.35, -2.21]]}, {"site": "O2", "mean": -2.43, "tensor": [[-2.83, 0.44, -0.04], [0.47, -2.05, 0.37], [-0.07, 0.4, -2.42]]}], "infrared_active_frequencies_cm-1": [176, 207, 266, 272, 289, 300, 326, 338, 355, 382, 422, 439, 442, 498, 507, 566, 615, 676], "permittivity_that_each_adds": [0.09, 0.32, 0.38, 0.37, 2.86, 1.43, 2.88, 0.98, 0.0, 0.11, 1.74, 0.75, 0.19, 0.04, 0.23, 0.11, 0.01, 0.01], "other_optical_frequencies_cm-1": [], "highest_polar_longitudinal_frequency_cm-1": 726}, "structure": {"cell": {"a": 5.311, "c": 14.216}, "sites": [["Mg", "3a", 0, 0, 0], ["Sc", "3a", 0, 0, 0.2129], ["Sc", "3a", 0, 0, 0.7102], ["Hf", "3a", 0, 0, 0.5005], ["O", "9b", 0.0061, 0.3057, 0.1057], ["O", "9b", 0.0371, 0.6669, 0.2709]], "relaxed_in": "r²SCAN", "starting_structure": "a calculated one from the Alexandria database"}, "ground_state": {"method": "r²SCAN", "program": "dft", "energy_above_hull_meV_per_atom": 49, "magnetic_order": "none"}, "notes_on_the_results": {"notes": ["Of the 12.5 that the ions add to the mean permittivity, 2.88 comes from the vibration at 326 cm⁻¹ (kinetic energy 64% O and 30% Sc), 2.86 from that at 289 cm⁻¹ (59% O and 41% Sc) and 1.74 from that at 422 cm⁻¹ (84% O and 15% Sc). The lowest vibration that adds 0.1 or more is at 207 cm⁻¹ (43% Hf, 33% Sc and 17% O), and adds 0.32. The polar vibrations' mean frequency, weighted by what each adds and taken over inverse squares, is 321 cm⁻¹.", "The lowest optical vibration's kinetic energy is 43% Sc, 37% Hf and 12% Mg, and the highest one's 100% O."]}, "run_times": {"this_property": ["r²SCAN DFPT Γ-point phonons, permittivity and Born charges with their ground state (10 atoms, 98 k-points, further k-points of its own for the field's response): 21 s on 16 vCPUs (Intel Xeon)."]}}